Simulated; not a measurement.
{"formula": "CrS2IO8", "space_group": "C2/m", "property": "relaxed structure and formation energy", "method": {"name": "r²SCAN+U (U = 1 eV on Cr)", "program": "dft", "known_error": "On oxides and halides with a U in our tests, it missed measured formation enthalpies by 0.03 eV per atom and volumes by 1% on average. Its competing phases and elements may have used any of our builds. Put on one zero, their energies agreed within 0.13 meV per atom in nine of ten, but about one magnetic run in fifty ended in another state."}, "notes": ["A learned potential took the relaxation's first steps, and DFT finished it. No distortion of lower symmetry was looked for, except any that an order of spins or orbitals brings, so the crystal may be unstable against one.", "The values with spin–orbit coupling rest on a further run, with no atom moved and the spins started along c. All the others leave it out.", "The hull is built from a list of measured and predicted phases of these elements, in the same method. Most of those were relaxed by a learned potential and then loosely by DFT, which in a few left the potential's cell as it was.", "The energies of the metals with a U, and of O₂, F₂ and Cl₂, each have a shift that is fitted to measured formation enthalpies.", "A label such as O1 counts that element's sites, in the structure's order.", "Our list of phases has no other structure of this formula, so none was compared.", "Its gap is called direct or indirect in the zone of the magnetic cell, which is twice as large as the crystal's primitive cell and folds its bands.", "In our tests on oxides, the gap in r²SCAN with a U missed measured ones by 0.5 eV on average, and was about as often too wide as too narrow.", "With spin–orbit coupling a gap in r²SCAN+U is usually too narrow, so it needn't be nearer the real one than the gap without.", "r²SCAN+U can choose the wrong magnetic order, or give one to a crystal that really has none."], "structure": {"cell": {"a": 8.548, "b": 5.152, "c": 8.863, "beta": 101.97}, "sites": [["Cr", "2a", 0, 0, 0], ["S", "4i", 0.3133, 0, 0.8195], ["I", "2c", 0, 0, 0.5], ["O", "4i", 0.2002, 0, 0.9231], ["O", "4i", 0.2381, 0, 0.6539], ["O", "8j", 0.0843, 0.267, 0.1537]], "relaxed_in": "r²SCAN+U (U = 1 eV on Cr)", "before_relaxation": {"source": "a calculated one from the Alexandria database", "space_group": "C2/m", "cell": {"a": 8.795, "b": 5.202, "c": 9.008, "beta": 103.12}, "sites": [["Cr", "2a", 0, 0, 0], ["S", "4i", 0.3061, 0, 0.817], ["I", "2c", 0, 0, 0.5], ["O", "4i", 0.19, 0, 0.9117], ["O", "4i", 0.2372, 0, 0.6498], ["O", "8j", 0.0939, 0.2673, 0.1528]]}}, "values": {"formation_energy_eV_per_atom": -1.461, "energy_above_hull_meV_per_atom": 48, "band_gap_eV": 1.91, "gap_is_direct": true, "least_direct_gap_eV": 1.91, "density_g_per_cm3": 3.23, "volume_Å3_per_atom": 15.91, "magnetic_order": "antiferromagnetic", "kind_of_order_is_decided_in_this_method": true, "net_moment_μB_per_formula_unit": 0.0, "formation_energy_with_spin_orbit_eV_per_atom": -1.465, "band_gap_with_spin_orbit_eV": 1.76, "dimensions_of_bonding": 3, "is_polar": false, "nearest_neighbours_Å": {"S–O": 1.47, "Cr–O": 1.96, "I–O": 2.2}, "neighbours": {"Cr": "6 O (4 at 1.96 and 2 at 1.97 Å) [CrO₆ octahedron]", "S": "4 O (2 at 1.47 and 2 at 1.48 Å)", "I": "2 O at 2.20 Å (180° apart)", "O1": "1 S at 1.47 Å and 1 Cr at 1.97 Å (S–O–Cr 162°)", "O2": "1 S at 1.47 Å and 1 I at 2.20 Å (S–O–I 141°)", "O3": "1 S at 1.48 Å and 1 Cr at 1.96 Å (S–O–Cr 143°)"}, "lowest_mixture_of_other_formulas": [{"formula": "Cr2(SO4)3", "space_group": "R-3", "share_of_atoms": 0.708, "formation_energy_eV_per_atom": -1.794}, {"formula": "S5I2O18", "space_group": "C2/c", "share_of_atoms": 0.174, "formation_energy_eV_per_atom": -1.096, "structure_is_from": "the Materials Project"}, {"formula": "SI2O6", "space_group": "C2/c", "share_of_atoms": 0.062, "formation_energy_eV_per_atom": -0.764, "structure_is_from": "Alexandria"}, {"formula": "I2", "share_of_atoms": 0.056}], "energy_above_that_mixture_meV_per_atom": 48}, "notes_on_the_results": {"notes": ["Through its 6 O, Cr shares corners with 6 S. Through its 4 O, S shares corners with 3 Cr. That count leaves out I.", "The formation energy is relative to Cr's fitted energy, orthorhombic S₈, solid I₂ and O₂'s fitted energy.", "The relaxed crystal is itself among the listed phases, one from Alexandria.", "Occupations of the d shells' natural orbitals, out of 1 for each spin, with U = 1 eV on Cr: Cr, majority 0.97 × 3, 0.27, 0.25 and minority 0.22, 0.20, 0.10, 0.09, 0.08."]}, "run_times": {"relaxation_and_ground_state": ["The learned potential PET-OMat, first guess at the structure, which DFT may not use (12 atoms): 8 s on 4 vCPUs (AMD EPYC).", "r²SCAN+U single point, 7 runs (12 atoms): from 10 s (63 k-points, light settings) to 16 s (60 k-points, spin-polarised, light settings) on 4 vCPUs (Intel Xeon), summing to 1.7 min.", "r²SCAN+U single point, 8 runs (spin-polarised): from 4 s (24 atoms, 30 k-points, light settings) to 18 s (24 atoms, 120 k-points) on 16 vCPUs, summing to 75 s.", "r²SCAN+U relaxation (12 atoms, 63 k-points, spin-polarised, 8 steps): 7 s on 16 vCPUs (AMD EPYC).", "r²SCAN+U single point with band energies, 3 runs (24 atoms, spin-polarised): from 7 s (16 k-points, bands at 15 k-points) to 78 s (120 k-points, bands at 101 k-points) on 16 vCPUs, summing to 2.1 min.", "r²SCAN+U+SOC single point with band energies, 2 runs (24 atoms, 16 k-points): 19 s (bands at 15 k-points) and 56 s (with a search for the band edges over many further k-points) on 16 vCPUs.", "Together these used 83 vCPU-minutes."]}}